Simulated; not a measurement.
{"film": "amorphous InGaZnO₄ (cooled at 270 K/ps)", "defect": "an oxygen vacancy", "method": "Plane-wave PAW DFT in VASP 6.6.1, with the potentials In_d, Ga_d_GW, Zn, O and H, at 450 eV, in a periodic amorphous cell of about 72 metal atoms, made self-consistent at the one k-point (¼, ¼, ¼). Each run begins with a rough one in PBEsol, which in a charged cell gives a BRMIX warning, as it starts from neutral atoms. Every run is a single point at a structure that r²SCAN relaxed in our DFT code, in a cell that a learned potential had quenched. A defect's structure is a minimum from a search about one site. It needn't be the lowest there, nor its charge the stable one. The cell has one defect for about 100 O, and a uniform background cancels any charge. Its O are matched to the perfect film's by the least movement, which also names any vacant site, and a distance from the defect is from the nearest of that site and its H. r²SCAN and LAK are meta-GGAs, and HSE06 is a screened hybrid. A quadrupole coupling, as NMR sees it, is C_Q = eQV_zz/h, where V_zz is the largest principal value in size of the electric field gradient at the nucleus, with the atoms at rest and no spin. η is that tensor's asymmetry, from 0 to 1, and near 1 the sign of C_Q means little. Q is 2.85783 for ²H, −25.58 for ¹⁷O, 772 for ¹¹⁵In, 107 for ⁷¹Ga and 122 for ⁶⁷Zn, in mb (Pyykkö, Mol. Phys. 116, 1328, 2018), the last good to 8%. The cores are frozen, so their polarisation is left out. The atoms described are any H, any hydroxyl's O, the nearest metal to any H on metal and, where electrons are trapped, the nearby metal or pair of metals whose spheres gain most s electrons in r²SCAN. Beside an H, those must also match the metals that hold the electrons in our DFT code. If that leaves no O or no metal, the most changed one is added, which is that within 4 Å whose 1s level the defect moves most, up or down. In, Ga and Zn count as bonded to O within 2.65, 2.35 and 2.5 Å, and to H within 2.45, 2.2 and 2.25, and H to O within 1.3.", "film's_making": "The film is modelled by 8 cubic, periodic and stoichiometric cells of 168 atoms, with no surface and no hydrogen of their own. A learned potential cooled each from a melt, at 270 K/ps from 1,900 to 700 K, at no pressure. r²SCAN relaxed the cells to zero pressure, though a cube keeps a shear stress of about 1 GPa, and aged them: it put a vacancy (neutral, and +2) or a proton at each O, or a hydride beside each metal atom, relaxed, undid that and relaxed again, and kept any form that was over 0.04 eV lower with no O–O or metal–metal bond. A wider search can still find lower ones. A sputtered or ALD film isn't made so, and its structure may differ.", "known_errors": "Against PySCF's r²SCAN with all electrons in 11 small molecules, the gradients at In, Ga and Zn were on average 10 to 12% too small with the usual potentials, and 2 to 4% with semicore ones, which free the next s and p shells. With either they were about 4% too small at O, and 3% too large at H. In four cells of amorphous InGaZnO₄, semicore potentials raised In's by 10%, Ga's by 9% and Zn's by 4%. No value here is corrected for that. In five defects' cells with the usual potentials, a cutoff of 600 eV or four k-points moved an element's in r²SCAN by under 1% on average. No larger cell was tried, and no second code has repeated a film.", "lab_check": "Against seven measured couplings of Zn, Ga and O in crystalline oxides and hydroxides, r²SCAN's median miss was 20%, which misses our bar of 15%, LAK's 20% and HSE06's 18%. r²SCAN's were 20 to 26% too small at three Ga, 43% at the one Zn, and up to 17% too large at three O. With semicore potentials, which we tried afterwards, its median miss was 18%. We found none at In or H, or in a film.", "series": "Quadrupole couplings: oxygen vacancies in amorphous InGaZnO₄ (cooled at 270 K/ps)", "cell": {"name": "cell 8, site 107", "atoms_with_no_defect": "In24 Ga24 Zn24 O96", "side_Å": 12.96, "film's_density_g/cm³": 5.75}, "charge": "0", "metals_about_the_vacant_site_in_the_perfect_film": "InZn2", "atoms_within_4_Å_of_the_defect_or_described_below,_by_their_numbers_in_this_cell,_xyz_in_Å": "the vacant site: 0.00 0.00 0.00; Zn 69: 0.74 -0.87 1.22; Zn 51: 1.22 1.06 -0.41; In 2: -2.11 -1.32 -0.54; O 76: -2.54 0.59 -1.18; O 77: -0.74 -2.60 -1.31; O 90: -0.29 -2.28 2.15; O 140: 2.21 0.68 -2.17; O 152: 1.31 0.23 2.93; O 79: 0.71 3.09 -0.55; Zn 49: 0.73 0.95 -3.38; Ga 46: 2.20 1.73 2.24; O 102: 2.21 -2.38 1.58; O 83: 3.11 1.80 0.55; O 116: -0.69 -0.36 -3.59; O 115: -3.47 -1.03 1.03; Zn 61: -0.04 -2.24 -3.16; O 156: -0.58 2.36 -3.05; O 75: 0.86 2.94 2.50", "about_this_form": ["In r²SCAN this form's highest filled level lies 0.3 to 0.7 eV under the conduction edge. ", "The perfect film here is a lower form of the cell, to which the search for this defect led."], "nuclei": [{"nucleus": "¹⁷O of atom 77", "is": "the most changed O within 4 Å", "neighbours_(and_how_many_O_each_metal_has)": "Ga at 1.84 Å (4 O), Zn at 2.02 Å (4 O), In at 2.03 Å (4 O)", "from_the_defect_Å": 3.01, "in_the_perfect_film": "Ga at 1.83 Å (4 O), Zn at 1.98 Å (4 O), In at 2.08 Å (5 O)", "moved_from_there_Å": 0.09, "in_the_perfect_film_in_r²SCAN": {"C_Q_MHz": 5.98, "η": 0.27}, "C_Q_MHz": {"r²SCAN": 5.89, "LAK": 5.49, "HSE06": 6.09}, "η": {"r²SCAN": 0.14, "LAK": 0.12, "HSE06": 0.16}}, {"nucleus": "⁶⁷Zn of atom 51", "is": "a metal with a share of the trapped electrons", "neighbours": "O at 2.06, 2.10 and 2.24 Å; nearest metal Zn at 2.57 Å", "from_the_defect_Å": 1.67, "in_the_perfect_film": "O at 1.89, 1.98, 1.99 and 2.18 Å; nearest metal Zn at 2.91 Å", "moved_from_there_Å": 0.34, "s_electrons_gained_in_r²SCAN": 0.09, "in_the_perfect_film_in_r²SCAN": {"C_Q_MHz": 27.8, "η": 0.49}, "C_Q_MHz": {"r²SCAN": 19.0, "LAK": 19.6, "HSE06": 19.8}, "η": {"r²SCAN": 0.75, "LAK": 0.77, "HSE06": 0.81}}, {"nucleus": "⁶⁷Zn of atom 69", "is": "a metal with a share of the trapped electrons", "neighbours": "O at 1.98, 2.12 and 2.14 Å; nearest metal Zn at 2.57 Å", "from_the_defect_Å": 1.67, "in_the_perfect_film": "O at 1.87, 1.93, 2.03 and 2.04 Å; nearest metal Zn at 2.91 Å", "moved_from_there_Å": 0.26, "s_electrons_gained_in_r²SCAN": 0.06, "in_the_perfect_film_in_r²SCAN": {"C_Q_MHz": -25.7, "η": 0.58}, "C_Q_MHz": {"r²SCAN": -22.1, "LAK": -22.8, "HSE06": -23.9}, "η": {"r²SCAN": 0.27, "LAK": 0.26, "HSE06": 0.25}}], "other_atoms_within_4_Å": {"columns": "the atom (and its neighbours), its distance from the defect in Å, C_Q in MHz in the perfect film in r²SCAN, the same here in r²SCAN, LAK and HSE06, and η here in r²SCAN", "rows": ["In 2 (4 O, was 5 O) 2.55 -249 -319 -315 -341 0.56", "O 76 (In3) 2.87 4.94 5.37 4.96 5.61 0.79", "O 90 (Ga2Zn) 3.15 4.50 4.97 4.64 5.15 0.42", "O 140 (GaZn3) 3.17 -3.65 -3.36 -3.20 -3.55 0.52", "O 152 (InGaZn2) 3.22 2.84 -3.51 -3.45 -3.68 0.86", "O 79 (Ga2Zn) 3.22 4.83 5.00 4.65 5.21 0.33", "Zn 49 (4 O) 3.58 26.8 24.0 24.5 24.4 0.50", "Ga 46 (4 O) 3.58 -12.4 -9.2 -9.3 -9.4 0.60", "O 102 (Ga2Zn2) 3.61 -2.49 2.62 2.41 2.85 0.94", "O 83 (Ga2Zn2) 3.63 -2.98 3.89 3.75 4.00 0.94", "O 116 (InGaZn2) 3.67 -1.20 1.49 1.52 -1.44 0.89", "O 115 (In2Ga) 3.77 5.85 4.42 4.01 4.69 0.63", "Zn 61 (4 O) 3.87 24.5 28.2 28.8 28.5 0.17", "O 156 (InGaZn) 3.90 2.91 3.28 3.02 3.48 0.54", "O 75 (InGa2) 3.95 4.67 3.79 3.57 3.93 0.60"]}, "run_times": ["r²SCAN ground state, with core levels and field gradients, in VASP, 2 runs (167 to 168 atoms): 798 to 933 s each on 16 vCPUs (AMD EPYC).", "LAK ground state, with core levels and field gradients, in VASP (167 atoms): 852 s on 16 vCPUs (Intel Xeon).", "HSE06 ground state, with core levels and field gradients, in VASP (167 atoms): 3,327 s on 16 vCPUs (AMD EPYC)."]}